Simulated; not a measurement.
{"formula": "Sr2Pd3ZnSb4", "space_group": "P-4m2", "property": "relaxed structure and formation energy", "method": {"name": "r²SCAN", "program": "dft", "known_error": "On compounds other than oxides and halides in our tests, it missed measured formation enthalpies by 0.06 eV per atom and volumes by 1.6% on average. Its competing phases and elements may have used any of our builds. Put on one zero, their energies agreed within 0.13 meV per atom in nine of ten, but about one magnetic run in fifty ended in another state."}, "notes": ["A learned potential took the relaxation's first steps, and DFT finished it. No distortion of lower symmetry was looked for, except any that an order of spins or orbitals brings, so the crystal may be unstable against one.", "The values with spin–orbit coupling rest on a further run, with no atom moved. All the others leave it out.", "The hull is built from a list of measured and predicted phases of these elements, in the same method. Most of those were relaxed by a learned potential and then loosely by DFT, which in a few left the potential's cell as it was.", "In our tests the cohesive energies of 22 transition metals missed by 0.4 eV per atom on average, and a compound carries its elements' errors in proportion.", "The states at the Fermi level are averaged over about 0.1 eV.", "A label such as Pd1 counts that element's sites, in the structure's order.", "Our list of phases has no other structure of this formula, so none was compared."], "values": {"formation_energy_eV_per_atom": -0.759, "energy_above_hull_meV_per_atom": 22, "cohesive_energy_eV_per_atom": 3.51, "band_gap_eV": 0.0, "states_at_fermi_level_per_eV_per_atom": 0.32, "unenhanced_sommerfeld_coefficient_mJ_per_K2_per_mol_of_atoms": 0.76, "density_g_per_cm3": 7.34, "volume_Å3_per_atom": 23.67, "magnetic_order": "none", "formation_energy_with_spin_orbit_eV_per_atom": -0.755, "band_gap_with_spin_orbit_eV": 0.0, "states_at_fermi_level_with_spin_orbit_per_eV_per_atom": 0.32, "dimensions_of_bonding": 3, "is_polar": false, "nearest_neighbours_Å": {"Pd–Sb": 2.65, "Zn–Sb": 2.75, "Sr–Sb": 3.5}, "neighbours": {"Sr": "8 Sb (4 at 3.50 and 4 at 3.63 Å), 6 Pd (4 at 3.54 and 2 at 3.60 Å) and 2 Zn at 3.60 Å [1 more Sb at 4.25 Å]", "Pd1": "4 Sb at 2.75 Å, 4 Zn at 3.26 Å and 4 Sr at 3.60 Å", "Pd2": "5 Sb (1 at 2.65 and 4 at 2.71 Å) and 4 Sr at 3.54 Å", "Zn": "4 Sb at 2.75 Å, 4 Pd at 3.26 Å and 4 Sr at 3.60 Å", "Sb1 and Sb2": "4 Pd at 2.71 Å, 4 Sb at 3.26 Å and 4 Sr at 3.63 Å [distorted cuboctahedron]", "Sb3": "3 Pd (1 at 2.65 and 2 at 2.75 Å), 2 Zn at 2.75 Å and 4 Sr at 3.50 Å"}, "lowest_mixture_of_other_formulas": [{"formula": "SrPd2Sb2", "space_group": "P4/nmm", "share_of_atoms": 0.5, "formation_energy_eV_per_atom": -0.828, "structure_is_from": "the Materials Project"}, {"formula": "Sr2ZnSb2", "space_group": "Ibam", "share_of_atoms": 0.25, "formation_energy_eV_per_atom": -1.023, "structure_is_by_analogy": true}, {"formula": "PdSb2", "space_group": "Pa-3", "share_of_atoms": 0.15, "formation_energy_eV_per_atom": -0.344, "structure_is_from": "the Materials Project"}, {"formula": "PdZn", "space_group": "P4/mmm", "share_of_atoms": 0.1, "formation_energy_eV_per_atom": -0.596, "structure_is_from": "the Materials Project"}], "energy_above_that_mixture_meV_per_atom": 22}, "structure": {"cell": {"a": 4.612, "c": 11.13}, "sites": [["Sr", "2g", 0, 0.5, 0.2479], ["Pd", "1a", 0, 0, 0], ["Pd", "2g", 0, 0.5, 0.6279], ["Zn", "1b", 0.5, 0.5, 0], ["Sb", "1c", 0.5, 0.5, 0.5], ["Sb", "1d", 0, 0, 0.5], ["Sb", "2g", 0, 0.5, 0.866]], "relaxed_in": "r²SCAN", "before_relaxation": {"source": "a calculated one from the Alexandria database", "space_group": "P-4m2", "cell": {"a": 4.625, "c": 11.283}, "sites": [["Sr", "2g", 0, 0.5, 0.2459], ["Pd", "1a", 0, 0, 0], ["Pd", "2g", 0, 0.5, 0.6302], ["Zn", "1b", 0.5, 0.5, 0], ["Sb", "1c", 0.5, 0.5, 0.5], ["Sb", "1d", 0, 0, 0.5], ["Sb", "2g", 0, 0.5, 0.8659]]}}, "notes_on_the_results": {"notes": ["The formation energy is relative to fcc Sr (ferromagnetic in r²SCAN, unlike the real metal; the moments lower that metal by about 8 meV per Sr atom), fcc Pd (ferromagnetic in r²SCAN, unlike the real metal; the moments lower that metal by about 10 meV per Pd atom), hcp Zn and rhombohedral Sb.", "No lower state came from starting with parallel spins."]}, "run_times": {"relaxation_and_ground_state": ["The learned potential PET-MAD, first guess at the structure, which DFT may not use (10 atoms): 13 s on 4 vCPUs (AMD EPYC).", "r²SCAN single point, 5 runs (10 atoms): from 13 s (128 k-points, light settings) to 32 s (384 k-points) on 4 vCPUs (AMD EPYC), summing to 1.7 min.", "r²SCAN relaxation (10 atoms, 192 k-points, 4 steps): 11 s on 16 vCPUs (AMD EPYC).", "r²SCAN single point with band energies (10 atoms, 196 k-points, bands at 93 k-points): 17 s on 16 vCPUs (AMD EPYC).", "r²SCAN single point with density of states (10 atoms, 147 k-points, 1,176-point k-mesh for the density of states): 22 s on 16 vCPUs (AMD EPYC).", "r²SCAN+SOC single point with density of states (10 atoms, 147 k-points, 1,176-point k-mesh for the density of states): 51 s on 16 vCPUs (AMD EPYC).", "Together these used 35 vCPU-minutes."]}}